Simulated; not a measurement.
{"series": "Core levels after adsorption of SiH2(NMe2)2 on hydroxylated crystalline oxides", "what_changes": "the oxide", "about": "These values are gathered from the members' own records, and the series may have further members that aren't given here. A pair of members is compared in the methods that have both. The methods disagree on it if two put it in opposite orders, each by more than any stated margin, and it's otherwise too close to tell if one is within that margin. Signs are counted likewise. A percentage is null where the mean size is within the margin. Agreement between methods doesn't show that they're right.", "quantities": [{"quantity": "Si 2p3/2 binding energy from the clean face's vacuum level, in eV", "methods_and_checks": ["Plane-wave PAW DFT in VASP 6.6.1, as the difference of total energies with and without a core hole, corrected on a surface for the hole's periodic images. Each functional takes the same structure, which r²SCAN+rVV10 in our DFT code relaxed, mostly from a learned potential's proposal. Each element's binding energies are tied to one measured line, so the functionals' agreement on their size shows little, and it's their changes between members that test them. The runs have a frozen core, and on our test molecules r²SCAN's 2p shifts of Al, Si, P and S were on average 6 to 7% larger than all-electron PySCF's, by up to 0.6 eV, and some metals' were off by as large a share or more. A small shift whose initial- and final-state parts nearly cancel can be off by a larger one. A member with unlike atoms of an element gives the sort that its note names. Unless the quantity names an element, that atom can be of another element from one member to the next, as the one that binds comes first. Outside metals each face has its own zero, its vacuum level, so a change of binding energy between faces includes that of their potentials, and spectra wouldn't show it as it stands. Members can differ in their site and coverage, and their own records have the known errors."], "members": [{"member": "α-cristobalite SiO₂(101) with 4.9 single silanols per nm²", "note": "2p3/2 of Si in SiH2(NMe2)2 (which has no bond to the surface), bonded to 2 H and 2 N; its sort is unchecked against measurements", "r²SCAN": 106.83, "HSE06": 106.88, "PBEsol": 106.74}, {"member": "hydroxylated monoclinic HfO₂(-111), with 2.3 terminal OH and 2.3 bridging OH per nm²", "note": "2p3/2 of Si in SiH2(NMe2)2, bonded to 2 H and 2 N, and to O of the surface; its sort is unchecked against measurements", "r²SCAN": 106.16, "HSE06": 106.27, "PBEsol": 106.02}], "agreement": {"margin": 0.1, "all methods": {"on_each_member's_sign": {"agree": 2, "disagree": 0}, "on_each_pair's_order": {"agree": 1, "disagree": 0}}, "HSE06 against r²SCAN": {"on_each_member's_sign": {"agree": 2, "disagree": 0}, "on_each_pair's_order": {"agree": 1, "disagree": 0}, "mean_difference": 0.08, "mean_absolute_difference_as_percent_of_the_mean_size": 0.1, "mean_absolute_difference_in_changes_between_members_as_percent_of_their_mean_size": 9.0}, "PBEsol against r²SCAN": {"on_each_member's_sign": {"agree": 2, "disagree": 0}, "on_each_pair's_order": {"agree": 1, "disagree": 0}, "mean_difference": -0.115, "mean_absolute_difference_as_percent_of_the_mean_size": 0.1, "mean_absolute_difference_in_changes_between_members_as_percent_of_their_mean_size": 7.5}}}, {"quantity": "shift from free SiH2(NMe2)2's Si bonded to 2 H and 2 N, in eV", "methods_and_checks": ["Plane-wave PAW DFT in VASP 6.6.1, as the difference of total energies with and without a core hole, corrected on a surface for the hole's periodic images. Each functional takes the same structure, which r²SCAN+rVV10 in our DFT code relaxed, mostly from a learned potential's proposal. Each element's binding energies are tied to one measured line, so the functionals' agreement on their size shows little, and it's their changes between members that test them. The runs have a frozen core, and on our test molecules r²SCAN's 2p shifts of Al, Si, P and S were on average 6 to 7% larger than all-electron PySCF's, by up to 0.6 eV, and some metals' were off by as large a share or more. A small shift whose initial- and final-state parts nearly cancel can be off by a larger one. A member with unlike atoms of an element gives the sort that its note names. Unless the quantity names an element, that atom can be of another element from one member to the next, as the one that binds comes first. Outside metals each face has its own zero, its vacuum level, so a change of binding energy between faces includes that of their potentials, and spectra wouldn't show it as it stands. Members can differ in their site and coverage, and their own records have the known errors."], "members": [{"member": "α-cristobalite SiO₂(101) with 4.9 single silanols per nm²", "note": "2p3/2 of Si in SiH2(NMe2)2 (which has no bond to the surface), bonded to 2 H and 2 N; counted from free SiH2(NMe2)2's Si bonded to 2 H and 2 N; its sort is unchecked against measurements", "r²SCAN": 0.49, "HSE06": 0.5, "PBEsol": 0.46}, {"member": "hydroxylated monoclinic HfO₂(-111), with 2.3 terminal OH and 2.3 bridging OH per nm²", "note": "2p3/2 of Si in SiH2(NMe2)2, bonded to 2 H and 2 N, and to O of the surface; counted from free SiH2(NMe2)2's Si bonded to 2 H and 2 N; its sort is unchecked against measurements", "r²SCAN": -0.18, "HSE06": -0.1, "PBEsol": -0.27}], "agreement": {"margin": 0.1, "all methods": {"on_each_member's_sign": {"agree": 1, "disagree": 0, "too_close_to_tell": 1}, "on_each_pair's_order": {"agree": 1, "disagree": 0}}, "HSE06 against r²SCAN": {"on_each_member's_sign": {"agree": 1, "disagree": 0, "too_close_to_tell": 1}, "on_each_pair's_order": {"agree": 1, "disagree": 0}, "mean_difference": 0.045, "mean_absolute_difference_as_percent_of_the_mean_size": 13.4, "mean_absolute_difference_in_changes_between_members_as_percent_of_their_mean_size": 10.4}, "PBEsol against r²SCAN": {"on_each_member's_sign": {"agree": 2, "disagree": 0}, "on_each_pair's_order": {"agree": 1, "disagree": 0}, "mean_difference": -0.06, "mean_absolute_difference_as_percent_of_the_mean_size": 17.9, "mean_absolute_difference_in_changes_between_members_as_percent_of_their_mean_size": 9.0}}}, {"quantity": "N 1s binding energy from the clean face's vacuum level, in eV", "methods_and_checks": ["Plane-wave PAW DFT in VASP 6.6.1, as the difference of total energies with and without a core hole, corrected on a surface for the hole's periodic images. Each functional takes the same structure, which r²SCAN+rVV10 in our DFT code relaxed, mostly from a learned potential's proposal. Each element's binding energies are tied to one measured line, so the functionals' agreement on their size shows little, and it's their changes between members that test them. The runs have a frozen core, and on our test molecules r²SCAN's 2p shifts of Al, Si, P and S were on average 6 to 7% larger than all-electron PySCF's, by up to 0.6 eV, and some metals' were off by as large a share or more. A small shift whose initial- and final-state parts nearly cancel can be off by a larger one. A member with unlike atoms of an element gives the sort that its note names. Unless the quantity names an element, that atom can be of another element from one member to the next, as the one that binds comes first. Outside metals each face has its own zero, its vacuum level, so a change of binding energy between faces includes that of their potentials, and spectra wouldn't show it as it stands. Members can differ in their site and coverage, and their own records have the known errors."], "members": [{"member": "α-cristobalite SiO₂(101) with 4.9 single silanols per nm²", "note": "1s of N in SiH2(NMe2)2 (which has no bond to the surface), bonded to 2 C and Si; its sort is unchecked against measurements", "r²SCAN": 404.69, "HSE06": 404.72, "PBEsol": 404.82}, {"member": "hydroxylated monoclinic HfO₂(-111), with 2.3 terminal OH and 2.3 bridging OH per nm²", "note": "1s of N in SiH2(NMe2)2, bonded to 2 C and Si, and to Hf of the surface; its sort is unchecked against measurements", "r²SCAN": 403.8, "HSE06": 403.9, "PBEsol": 403.92}], "agreement": {"margin": 0.1, "all methods": {"on_each_member's_sign": {"agree": 2, "disagree": 0}, "on_each_pair's_order": {"agree": 1, "disagree": 0}}, "HSE06 against r²SCAN": {"on_each_member's_sign": {"agree": 2, "disagree": 0}, "on_each_pair's_order": {"agree": 1, "disagree": 0}, "mean_difference": 0.065, "mean_absolute_difference_as_percent_of_the_mean_size": 0.0, "mean_absolute_difference_in_changes_between_members_as_percent_of_their_mean_size": 7.9}, "PBEsol against r²SCAN": {"on_each_member's_sign": {"agree": 2, "disagree": 0}, "on_each_pair's_order": {"agree": 1, "disagree": 0}, "mean_difference": 0.125, "mean_absolute_difference_as_percent_of_the_mean_size": 0.0, "mean_absolute_difference_in_changes_between_members_as_percent_of_their_mean_size": 1.1}}}, {"quantity": "shift from free SiH2(NMe2)2's N bonded to 2 C and Si, in eV", "methods_and_checks": ["Plane-wave PAW DFT in VASP 6.6.1, as the difference of total energies with and without a core hole, corrected on a surface for the hole's periodic images. Each functional takes the same structure, which r²SCAN+rVV10 in our DFT code relaxed, mostly from a learned potential's proposal. Each element's binding energies are tied to one measured line, so the functionals' agreement on their size shows little, and it's their changes between members that test them. The runs have a frozen core, and on our test molecules r²SCAN's 2p shifts of Al, Si, P and S were on average 6 to 7% larger than all-electron PySCF's, by up to 0.6 eV, and some metals' were off by as large a share or more. A small shift whose initial- and final-state parts nearly cancel can be off by a larger one. A member with unlike atoms of an element gives the sort that its note names. Unless the quantity names an element, that atom can be of another element from one member to the next, as the one that binds comes first. Outside metals each face has its own zero, its vacuum level, so a change of binding energy between faces includes that of their potentials, and spectra wouldn't show it as it stands. Members can differ in their site and coverage, and their own records have the known errors."], "members": [{"member": "α-cristobalite SiO₂(101) with 4.9 single silanols per nm²", "note": "1s of N in SiH2(NMe2)2 (which has no bond to the surface), bonded to 2 C and Si; counted from free SiH2(NMe2)2's N bonded to 2 C and Si; its sort is unchecked against measurements", "r²SCAN": 0.7, "HSE06": 0.69, "PBEsol": 0.67}, {"member": "hydroxylated monoclinic HfO₂(-111), with 2.3 terminal OH and 2.3 bridging OH per nm²", "note": "1s of N in SiH2(NMe2)2, bonded to 2 C and Si, and to Hf of the surface; counted from free SiH2(NMe2)2's N bonded to 2 C and Si; its sort is unchecked against measurements", "r²SCAN": -0.19, "HSE06": -0.13, "PBEsol": -0.23}], "agreement": {"margin": 0.1, "all methods": {"on_each_member's_sign": {"agree": 2, "disagree": 0}, "on_each_pair's_order": {"agree": 1, "disagree": 0}}, "HSE06 against r²SCAN": {"on_each_member's_sign": {"agree": 2, "disagree": 0}, "on_each_pair's_order": {"agree": 1, "disagree": 0}, "mean_difference": 0.025, "mean_absolute_difference_as_percent_of_the_mean_size": 7.9, "mean_absolute_difference_in_changes_between_members_as_percent_of_their_mean_size": 7.9}, "PBEsol against r²SCAN": {"on_each_member's_sign": {"agree": 2, "disagree": 0}, "on_each_pair's_order": {"agree": 1, "disagree": 0}, "mean_difference": -0.035, "mean_absolute_difference_as_percent_of_the_mean_size": 7.9, "mean_absolute_difference_in_changes_between_members_as_percent_of_their_mean_size": 1.1}}}, {"quantity": "C 1s binding energy from the clean face's vacuum level, in eV", "methods_and_checks": ["Plane-wave PAW DFT in VASP 6.6.1, as the difference of total energies with and without a core hole, corrected on a surface for the hole's periodic images. Each functional takes the same structure, which r²SCAN+rVV10 in our DFT code relaxed, mostly from a learned potential's proposal. Each element's binding energies are tied to one measured line, so the functionals' agreement on their size shows little, and it's their changes between members that test them. The runs have a frozen core, and on our test molecules r²SCAN's 2p shifts of Al, Si, P and S were on average 6 to 7% larger than all-electron PySCF's, by up to 0.6 eV, and some metals' were off by as large a share or more. A small shift whose initial- and final-state parts nearly cancel can be off by a larger one. A member with unlike atoms of an element gives the sort that its note names. Unless the quantity names an element, that atom can be of another element from one member to the next, as the one that binds comes first. Outside metals each face has its own zero, its vacuum level, so a change of binding energy between faces includes that of their potentials, and spectra wouldn't show it as it stands. Members can differ in their site and coverage, and their own records have the known errors."], "members": [{"member": "α-cristobalite SiO₂(101) with 4.9 single silanols per nm²", "note": "1s of C in SiH2(NMe2)2 (which has no bond to the surface), bonded to 3 H and N; its sort is unchecked against measurements", "r²SCAN": 291.65, "HSE06": 291.67, "PBEsol": 291.6}, {"member": "hydroxylated monoclinic HfO₂(-111), with 2.3 terminal OH and 2.3 bridging OH per nm²", "note": "1s of C in SiH2(NMe2)2, bonded to 3 H and N; its sort is unchecked against measurements", "r²SCAN": 290.46, "HSE06": 290.5, "PBEsol": 290.43}], "agreement": {"margin": 0.1, "all methods": {"on_each_member's_sign": {"agree": 2, "disagree": 0}, "on_each_pair's_order": {"agree": 1, "disagree": 0}}, "HSE06 against r²SCAN": {"on_each_member's_sign": {"agree": 2, "disagree": 0}, "on_each_pair's_order": {"agree": 1, "disagree": 0}, "mean_difference": 0.03, "mean_absolute_difference_as_percent_of_the_mean_size": 0.0, "mean_absolute_difference_in_changes_between_members_as_percent_of_their_mean_size": 1.7}, "PBEsol against r²SCAN": {"on_each_member's_sign": {"agree": 2, "disagree": 0}, "on_each_pair's_order": {"agree": 1, "disagree": 0}, "mean_difference": -0.04, "mean_absolute_difference_as_percent_of_the_mean_size": 0.0, "mean_absolute_difference_in_changes_between_members_as_percent_of_their_mean_size": 1.7}}}, {"quantity": "shift from free SiH2(NMe2)2's C bonded to 3 H and N, in eV", "methods_and_checks": ["Plane-wave PAW DFT in VASP 6.6.1, as the difference of total energies with and without a core hole, corrected on a surface for the hole's periodic images. Each functional takes the same structure, which r²SCAN+rVV10 in our DFT code relaxed, mostly from a learned potential's proposal. Each element's binding energies are tied to one measured line, so the functionals' agreement on their size shows little, and it's their changes between members that test them. The runs have a frozen core, and on our test molecules r²SCAN's 2p shifts of Al, Si, P and S were on average 6 to 7% larger than all-electron PySCF's, by up to 0.6 eV, and some metals' were off by as large a share or more. A small shift whose initial- and final-state parts nearly cancel can be off by a larger one. A member with unlike atoms of an element gives the sort that its note names. Unless the quantity names an element, that atom can be of another element from one member to the next, as the one that binds comes first. Outside metals each face has its own zero, its vacuum level, so a change of binding energy between faces includes that of their potentials, and spectra wouldn't show it as it stands. Members can differ in their site and coverage, and their own records have the known errors."], "members": [{"member": "α-cristobalite SiO₂(101) with 4.9 single silanols per nm²", "note": "1s of C in SiH2(NMe2)2 (which has no bond to the surface), bonded to 3 H and N; counted from free SiH2(NMe2)2's C bonded to 3 H and N; its sort is unchecked against measurements", "r²SCAN": 0.4, "HSE06": 0.4, "PBEsol": 0.36}, {"member": "hydroxylated monoclinic HfO₂(-111), with 2.3 terminal OH and 2.3 bridging OH per nm²", "note": "1s of C in SiH2(NMe2)2, bonded to 3 H and N; counted from free SiH2(NMe2)2's C bonded to 3 H and N; its sort is unchecked against measurements", "r²SCAN": -0.79, "HSE06": -0.77, "PBEsol": -0.81}], "agreement": {"margin": 0.1, "all methods": {"on_each_member's_sign": {"agree": 2, "disagree": 0}, "on_each_pair's_order": {"agree": 1, "disagree": 0}}, "HSE06 against r²SCAN": {"on_each_member's_sign": {"agree": 2, "disagree": 0}, "on_each_pair's_order": {"agree": 1, "disagree": 0}, "mean_difference": 0.01, "mean_absolute_difference_as_percent_of_the_mean_size": 1.7, "mean_absolute_difference_in_changes_between_members_as_percent_of_their_mean_size": 1.7}, "PBEsol against r²SCAN": {"on_each_member's_sign": {"agree": 2, "disagree": 0}, "on_each_pair's_order": {"agree": 1, "disagree": 0}, "mean_difference": -0.03, "mean_absolute_difference_as_percent_of_the_mean_size": 5.0, "mean_absolute_difference_in_changes_between_members_as_percent_of_their_mean_size": 1.7}}}]}